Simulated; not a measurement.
{"material": "amorphous HfO₂", "defect": "Ce in place of Hf", "method": "These results are calculated by density functional theory, in the hybrid HSE06 unless a key names another functional. The film is modelled by 6 periodic cells, with no surface, which were chosen from 12 for a low energy and a wide gap. First the learned potential PET-MAD-S 1.6 quenched them from the melt at about 70 K/ps, with springs to keep hot anions from pairing. r²SCAN then aged each by keeping whichever of over 100 local disturbances lowered it, and r²SCAN+rVV10 relaxed it to zero stress. Plain r²SCAN then relaxed its atoms once more. Each site is a random Hf atom of a cell. The film only relaxes about the defect, and isn't melted or annealed with it, so an impurity that was there during growth may be bonded otherwise. Our plane-wave PAW DFT code relaxed each charge at fixed volume and spin, first in r²SCAN (500 eV) from distorted starts and from the neighbouring charges' structures, and then in HSE06 (450 eV) from the best of those, at Γ. Spin–orbit coupling and zero-point motion are left out. Charged cells have Kumagai and Oba's correction, and vertical levels that of Gake et al., both in our own code, with the film's dielectric constants from perturbation theory in r²SCAN, at Γ in one to three of its cells.", "known_error": "In our tests, mostly on vacancies, H and main-group guests in oxides and nitrides, a site's thermodynamic level in HSE06 moved by 0.05 eV in VASP at the same structures (root mean square), by 0.2 in a cell four times as large, and by 0.2 with 60% more starts, which moved a mean of six sites by 0.1. Most hardly moved, and a few by 1 eV or more. Those starts moved HSE06's vertical levels by 0.4 eV, and formation energies in both HSE06 and r²SCAN by 0.2, apart from two sites in Si₃N₄. Where we compared them, HSE06's gaps of such cells lay from about 1.5 eV under measured ones (SiO₂ and AlN) to about 1 over (Nb₂O₅), so whether a level near an edge is in a real film's gap isn't settled.", "check_against_measurements": "In HSE06, eleven vertical levels in amorphous oxides were 0.9 eV from measured absorption, photoemission and detrapping energies (root mean square), which misses our bar of 0.6, though an absorption also has the attraction that these leave out. The error in a change was 1.2 eV, against 2.1 for predicting none. HSE06's thermodynamic levels in two silicate glasses failed against redox potentials in melts: under 80% of pairs were in order, and changes were worse than predicting none. A melt compensates each charge and these cells don't, and the errors follow the defect's charge, by about 1 eV for each unit.", "definitions": "A level is the Fermi level at which two relaxed charges are equal in energy, whatever barrier lies between them. A vertical level keeps the atoms of its first charge, and has no attraction between electron and hole. Each method's edges are its own highest filled and lowest empty levels of the same cell with nothing added. They can be tail states, and they and the film's own traps can lie on the miscoordinated atoms that a fast quench leaves. U is the level at which a charge gains an electron less that at which it loses one. It is given only at sites where every carrier is on or beside the defect, and the spin on the Ce changes in both steps with no bond between anions made or broken, so its mean needn't be the difference of the mean levels. A carrier counts as spread if under about half of it lies in a sphere of 15 atoms' volume. So small a cell can't hold a shallow, hydrogen-like state. A state with no unpaired electron is spin-restricted. Each method has its own state of each charge, which is the lowest that it found, except that one with a spread carrier has to be 0.7 eV lower to count, and one with a carrier trapped elsewhere 0.5 eV. Charges that weren't tried can be lower, as the film itself can trap further carriers. A bond is any contact within 0.45 Å of the covalent radii's sum that no third atom bridges at over 80°. Formation energies have the Fermi level at the method's own valence edge, and exchange atoms with fcc Ce and hcp Hf. They leave out what the glass itself gained, where undoing the defect shows a gain. If the Ce held all the change, its formal valence would be the charge plus 4.", "charges_tried": ["+1", "0", "−1"], "sites": 6, "levels": [{"charges": "+1/0", "above_valence_edge_in_hse06_ev": {"mean": 0.88, "standard_deviation": 0.27, "sites": 6}, "below_conduction_edge_in_hse06_ev": {"mean": 4.74, "standard_deviation": 0.32, "sites": 6}, "above_valence_edge_by_site_in_hse06_ev": [1.06, 0.71, 0.42, 1.02, 0.87, 1.17], "above_valence_edge_where_all_carriers_are_on_or_beside_the_defect_in_hse06_ev": {"mean": 0.57, "standard_deviation": 0.21, "sites": 2}, "above_valence_edge_in_r2scan_ev": {"mean": 0.22, "standard_deviation": 0.26, "sites": 6}, "notes_on_hse06": ["At 4 of the 6 sites a carrier lies mainly on the film's atoms beyond the defect's first neighbours at charge +1, in a trap that the film has anyway or that the defect made.", "At 2 of the 6 sites the spin changes on the atoms beside the Ce, and hardly on the Ce itself."]}, {"charges": "0/−1", "above_valence_edge_in_hse06_ev": {"mean": 3.24, "standard_deviation": 0.1, "sites": 6}, "below_conduction_edge_in_hse06_ev": {"mean": 2.38, "standard_deviation": 0.07, "sites": 6}, "above_valence_edge_by_site_in_hse06_ev": [3.23, 3.05, 3.33, 3.31, 3.3, 3.21], "above_valence_edge_in_r2scan_ev": {"mean": 2.83, "standard_deviation": 0.08, "sites": 6}}], "vertical_levels": [{"from_charge": "+1", "to_charge": "0", "above_valence_edge_in_hse06_ev": {"mean": 2.17, "standard_deviation": 0.2, "sites": 2}, "below_conduction_edge_in_hse06_ev": {"mean": 3.42, "standard_deviation": 0.43, "sites": 2}, "above_valence_edge_by_site_in_hse06_ev": [null, 2.32, 2.03, null, null, null], "notes_on_hse06": ["At 4 of the 6 sites there is no value, as a carrier lay away from the defect, the orbital nearest the gap wasn't the defect's, the changed state wasn't found on it, or a calculation failed. The mean leaves such sites out."]}, {"from_charge": "0", "to_charge": "−1", "above_valence_edge_in_hse06_ev": {"mean": 4.38, "standard_deviation": 0.14, "sites": 6}, "below_conduction_edge_in_hse06_ev": {"mean": 1.23, "standard_deviation": 0.09, "sites": 6}, "above_valence_edge_by_site_in_hse06_ev": [4.34, 4.14, 4.45, 4.47, 4.54, 4.35]}, {"from_charge": "−1", "to_charge": "0", "above_valence_edge_in_hse06_ev": {"mean": 2.12, "standard_deviation": 0.09, "sites": 6}, "below_conduction_edge_in_hse06_ev": {"mean": 3.49, "standard_deviation": 0.09, "sites": 6}, "above_valence_edge_by_site_in_hse06_ev": [2.14, 1.99, 2.24, 2.18, 2.07, 2.12]}], "states_in_hse06": [{"charge": "+1", "sites_by_where_its_carriers_lie": {"some trapped elsewhere in the film": 4, "on or beside the defect": 2}, "sites_where_it_is_the_lowest_of_the_charges_tried_somewhere_in_the_gap": 6, "sites_by_unpaired_electrons": {"1": 6}, "sites_by_element_with_most_spin": {"O": 6}, "the_guests_spin_and_bonds_are_of": "the 2 of these sites with no carrier elsewhere", "spin_on_the_added_Ce_where_the_state_has_unpaired_electrons": {"mean": 0.0, "standard_deviation": 0.02, "sites": 2}, "bonds_of_the_added_Ce": {"O": {"mean_number": 7.5, "mean_length_angstrom": 2.31}}, "formation_energy_in_r2scan_ev": {"mean": 0.76, "standard_deviation": 0.38, "sites": 6}}, {"charge": "0", "sites_where_it_is_the_lowest_of_the_charges_tried_somewhere_in_the_gap": 6, "sites_by_unpaired_electrons": {"0": 6}, "bonds_of_the_added_Ce": {"O": {"mean_number": 6.8, "mean_length_angstrom": 2.27}}, "formation_energy_in_r2scan_ev": {"mean": 0.97, "standard_deviation": 0.36, "sites": 6}}, {"charge": "−1", "sites_by_where_its_carriers_lie": {"on or beside the defect": 6}, "sites_where_it_is_the_lowest_of_the_charges_tried_somewhere_in_the_gap": 6, "sites_by_unpaired_electrons": {"1": 6}, "sites_by_element_with_most_spin": {"Ce": 6}, "spin_on_the_added_Ce_where_the_state_has_unpaired_electrons": {"mean": 0.98, "standard_deviation": 0.01, "sites": 6}, "bonds_of_the_added_Ce": {"O": {"mean_number": 7.0, "mean_length_angstrom": 2.38}}, "formation_energy_in_r2scan_ev": {"mean": 3.8, "standard_deviation": 0.41, "sites": 6}}], "film": {"cells": 6, "atoms_in_a_cell": {"Hf": 36, "O": 72}, "atoms_of_all_its_cells_by_number_of_bonds_in_r2scan": {"Hf": {"5": 4, "6": 77, "7": 113, "8": 20, "9": 2}, "O": {"2": 9, "3": 265, "4": 152, "5": 6}}, "density_in_r2scan_rvv10_g_per_cm3": 9.64, "static_dielectric_constant_in_r2scan": 19.14, "electronic_dielectric_constant_in_r2scan": 4.52, "gap_in_hse06_ev": 5.62, "gap_in_r2scan_ev": 4.49, "cells_found_to_trap_one_hole_stably_with_nothing_added_in_hse06": "6 of 6", "level_of_that_hole_above_valence_edge_in_hse06_ev": {"mean": 1.0, "standard_deviation": 0.14, "sites": 6}, "cells_found_to_trap_one_electron_stably_with_nothing_added_in_hse06": "5 of 5", "level_of_that_electron_above_valence_edge_in_hse06_ev": {"mean": 5.04, "standard_deviation": 0.13, "sites": 5}}, "run_times": ["a batch of r²SCAN relaxations in our DFT code, 68 runs (108 atoms): 16 to 7,468 s each on 16 vCPUs (AMD EPYC, Intel Xeon).", "a batch of HSE06 relaxations in our DFT code, 31 runs (108 atoms): 50 to 24,199 s each on 16 vCPUs (AMD EPYC, Intel Xeon).", "a batch of HSE06 single points in our DFT code, 6 runs (108 atoms): 2,461 to 9,504 s each on 16 vCPUs (AMD EPYC)."]}